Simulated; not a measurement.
{"material": "monolayer PtS₂ on CoSi₂(111)", "family": "contacts to monolayer semiconductors", "design": {"channel": "PtS2", "contact": "CoSi2", "face": null}, "system": "monolayer PtS₂ on CoSi₂(111)", "channel": "PtS₂", "contact": "CoSi₂", "contact_structure": "fluorite", "contact_face": "(111)", "method": "One unstrained sheet on a slab of the contact, relaxed in r²SCAN+rVV10 by our DFT code, with 0.1 eV of Gaussian smearing, from a structure that the learned potential PET-MAD had chosen and relaxed. The free sheet's HSE06 band edges, with spin–orbit shifts from r²SCAN in VASP, are placed by the electrostatic potential at the sheet's innermost atoms. The values are the cells' weighted mean.", "check_against_measurements": {"summary": "Against published spectra of 18 monolayers on clean conductors (such as those of Bruix et al.), hole barriers were 0.20 eV off (root mean square, and 0.64 at worst), and the change from one channel to another 0.13 eV off, while three monolayer transistors' electron barriers (Xing et al. and Liu et al.) were 0.16 to 0.63 eV under the calculated ones. The change from one contact to another is much less sure: in those spectra it was 0.23 eV off, no better than predicting no change (0.20), and in devices, mostly of thicker flakes that were calculated as one sheet, it was 0.34 eV off against 0.42, a gain that rests on one laboratory's series, with only 5 of 14 large calculated changes measured at half their size or more. One more measured contact gave no result, as its relaxation didn't settle. A later comparison, with one spectrum each of MoSSe, WSSe, PtTe₂, phosphorene, arsenene and PbI₂ (such as that of Sakano et al.), was worse: their hole barriers were 0.38 eV off (0.73 for phosphorene), and a change of channel 0.41 eV, against 0.73 for predicting none. Beyond those, only the dichalcogenides of Mo and W, PtSe₂, InSe and GaSe were compared. The other properties, the metallic compounds and most of the other contacts weren't.", "properties": {"electron barrier": {"bar": "missed, with an error of 0.23 eV in a change of contact in spectra, against 0.20 for predicting no change, though it met the bar in devices and, over all the spectra, for a change of channel", "least_change_taken_as_resolved": "0.45 eV"}, "hole barrier": {"bar": "missed, with an error of 0.23 eV in a change of contact in spectra, against 0.20 for predicting no change, though it met the bar in devices and, over all the spectra, for a change of channel", "least_change_taken_as_resolved": "0.45 eV"}}, "failed": {"a barrier's change between two contacts, against spectra": "an error in a change of 0.23 eV, against a bar of 0.40 and 0.20 for predicting no change, though it beat that against devices"}}, "limits": "This is an ideal, clean and static contact to an undoped sheet, unlike a metal that is evaporated straight onto one. The free sheet's edges are moved rigidly, which leaves out the contact's screening of the gap and the mixing of their states. Barriers read from transistors can be far lower. Only pure Fe, Co and Ni have spin, and no charge density wave is looked for, though a contact's free top layer can relax into one. The sheet can shift one thin slab's work function by up to about 0.3 eV.", "caution": "Some of these results are doubtful; see the notes after them.", "definitions": "The electron barrier is the sheet's conduction edge less the Fermi level, and the hole barrier the Fermi level less its valence edge. The spacing is between the two facing planes of atoms. The work of separation parts the two without letting either relax.", "free_sheet": {"structure": "1T", "lattice_A": [3.523, 3.523], "ionisation_energy_eV": 6.964, "electron_affinity_eV": 4.313}, "values": {"electron_barrier_eV": 1.022, "hole_barrier_eV": 1.628, "work_function_of_slab_underside_eV": 5.258, "vacuum_level_change_on_adding_sheet_eV": 0.027, "rigid_work_of_separation_J_per_m2": 0.465, "spacing_between_outer_planes_A": 2.641}, "cells": [{"contact_thickness": "9 planes", "contact_strains": [-0.0227, -0.0227], "area_A2": 139.76, "weight": 0.5, "values": {"electron_barrier_eV": 1.016, "hole_barrier_eV": 1.635, "work_function_of_slab_underside_eV": 5.296, "vacuum_level_change_on_adding_sheet_eV": 0.01, "rigid_work_of_separation_J_per_m2": 0.434, "spacing_between_outer_planes_A": 2.825}, "largest_force_eV_per_A": 0.011, "structure_from_learned_potential": {"cell_A": [[-3.523, 12.205, 0.0], [-8.808, -9.154, 0.0], [0.0, 0.0, 27.091]], "symbols": ["Pt", "S", "S", "Pt", "S", "S", "Pt", "S", "S", "Pt", "S", "S", "Pt", "S", "S", "Pt", "S", "S", "Pt", "S", "S", "Pt", "S", "S", "Pt", "S", "S", "Pt", "S", "S", "Pt", "S", "S", "Pt", "S", "S", "Pt", "S", "S", "Si", "Si", "Si", "Si", "Si", "Si", "Si", "Si", "Si", "Si", "Si", "Si", "Co", "Co", "Co", "Co", "Co", "Co", "Co", "Co", "Co", "Co", "Co", "Co", "Si", "Si", "Si", "Si", "Si", "Si", "Si", "Si", "Si", "Si", "Si", "Si", "Si", "Si", "Si", "Si", "Si", "Si", "Si", "Si", "Si", "Si", "Si", "Si", "Co", "Co", "Co", "Co", "Co", "Co", "Co", "Co", "Co", "Co", "Co", "Co", "Si", "Si", "Si", "Si", "Si", "Si", "Si", "Si", "Si", "Si", "Si", "Si", "Si", "Si", "Si", "Si", "Si", "Si", "Si", "Si", "Si", "Si", "Si", "Si", "Co", "Co", "Co", "Co", "Co", "Co", "Co", "Co", "Co", "Co", "Co", "Co", "Si", "Si", "Si", "Si", "Si", "Si", "Si", "Si", "Si", "Si", "Si", "Si"], "positions_A": [[-14.868, -0.51, 18.825], [-14.872, 1.543, 20.062], [-13.123, 0.476, 17.549], [-16.629, 2.564, 18.798], [-16.652, 4.605, 20.049], [-14.872, 3.564, 17.55], [-18.41, 5.61, 18.785], [-18.4, 7.63, 20.068], [-16.656, 6.612, 17.556], [-13.123, 2.544, 18.778], [-13.13, 4.568, 20.047], [-11.386, 3.584, 17.54], [-14.88, 5.601, 18.789], [-14.852, 7.637, 20.046], [-13.118, 6.631, 17.551], [-16.634, 8.636, 18.8], [-16.598, 10.678, 20.053], [-14.87, 9.638, 17.532], [-11.371, 5.609, 18.801], [-11.361, 7.649, 20.061], [-9.598, 6.647, 17.595], [-13.105, 8.654, 18.774], [-13.1, 10.704, 20.02], [-11.31, 9.691, 17.545], [-14.873, 11.689, 18.747], [-14.879, 13.714, 20.021], [-13.122, 12.725, 17.499], [-7.845, 5.604, 18.829], [-7.832, 7.644, 20.091], [-6.084, 6.601, 17.598], [-9.584, 8.669, 18.821], [-9.605, 10.732, 20.052], [-7.803, 9.669, 17.594], [-11.345, 11.719, 18.749], [-11.384, 13.747, 20.026], [-9.576, 12.747, 17.538], [-13.137, 14.761, 18.754], [-13.148, 16.765, 20.057], [-11.392, 15.804, 17.558], [0.015, -0.004, 14.626], [-1.77, 6.116, 14.638], [-2.641, 2.541, 14.594], [-3.531, -1.009, 14.593], [-4.409, -4.578, 14.584], [-4.385, 8.67, 14.635], [-5.272, 5.082, 14.59], [-6.171, 1.507, 14.631], [-7.08, -2.038, 14.651], [-7.935, -5.606, 14.591], [-8.795, 4.037, 14.628], [-9.686, 0.503, 14.72], [-4.12, 1.022, 13.945], [-5.86, 7.137, 13.951], [-6.732, 3.551, 13.946], [-7.649, -0.01, 13.955], [-8.53, -3.578, 13.947], [-5.02, -2.542, 13.953], [-5.866, -6.13, 13.949], [-10.263, 2.522, 13.954], [-11.152, -1.0, 13.952], [-3.215, 4.582, 13.944], [-9.396, -7.139, 13.945], [-1.478, -1.511, 13.946], [-2.062, 0.512, 13.109], [-3.804, 6.62, 13.125], [-4.686, 3.052, 13.11], [-5.592, -0.507, 13.121], [-6.47, -4.079, 13.124], [-2.943, -3.041, 13.124], [-7.328, 5.588, 13.125], [-8.214, 2.025, 13.123], [-9.106, -1.532, 13.124], [-1.175, 4.055, 13.11], [-7.338, -7.649, 13.12], [-11.745, 1.021, 13.122], [-10.276, 2.543, 11.649], [-8.515, -3.56, 11.649], [-9.395, -7.12, 11.649], [-4.991, 10.679, 11.649], [-5.872, 7.12, 11.649], [-11.157, -1.017, 11.649], [-3.23, 4.577, 11.649], [-4.11, 1.017, 11.649], [-4.991, -2.543, 11.649], [-5.872, -6.102, 11.649], [-6.753, 3.56, 11.649], [-7.634, 0.0, 11.649], [-2.055, 0.508, 10.813], [-3.817, 6.611, 10.813], [-4.698, 3.051, 10.813], [-5.578, -0.508, 10.813], [-6.459, -4.068, 10.813], [-2.936, -3.051, 10.813], [-7.34, 5.594, 10.813], [-8.221, 2.034, 10.813], [-9.102, -1.526, 10.813], [-1.174, 4.068, 10.813], [-7.34, -7.628, 10.813], [-11.744, 1.017, 10.813], [0.0, 0.0, 9.98], [-1.762, 6.102, 9.98], [-2.642, 2.543, 9.98], [-3.523, -1.017, 9.98], [-4.404, -4.577, 9.98], [-4.404, 8.645, 9.98], [-5.285, 5.085, 9.98], [-6.166, 1.526, 9.98], [-7.047, -2.034, 9.98], [-7.927, -5.594, 9.98], [-8.808, 4.068, 9.98], [-9.689, 0.508, 9.98], [-8.221, 2.034, 8.502], [-6.459, -4.068, 8.502], [-10.863, 4.577, 8.502], [-2.936, 10.171, 8.502], [-3.817, 6.611, 8.502], [-9.102, -1.526, 8.502], [-1.174, 4.068, 8.502], [-2.055, 0.508, 8.502], [-2.936, -3.051, 8.502], [-7.34, 5.594, 8.502], [-4.698, 3.051, 8.502], [-5.578, -0.508, 8.502], [0.0, 0.0, 7.661], [-1.762, 6.102, 7.661], [-2.642, 2.543, 7.661], [-3.523, -1.017, 7.661], [-4.404, -4.577, 7.661], [-4.404, 8.645, 7.661], [-5.285, 5.085, 7.661], [-6.166, 1.526, 7.661], [-7.047, -2.034, 7.661], [-7.927, -5.594, 7.661], [-8.808, 4.068, 7.661], [-9.689, 0.508, 7.661], [-10.276, 2.543, 7.0], [-8.515, -3.56, 7.0], [-9.395, -7.12, 7.0], [-4.991, 10.679, 7.0], [-5.872, 7.12, 7.0], [-11.157, -1.017, 7.0], [-3.23, 4.577, 7.0], [-4.11, 1.017, 7.0], [-4.991, -2.543, 7.0], [-5.872, -6.102, 7.0], [-6.753, 3.56, 7.0], [-7.634, 0.0, 7.0]]}, "structure_after_dft": {"cell_A": [[-3.523, 12.205, 0.0], [-8.808, -9.154, 0.0], [0.0, 0.0, 27.091]], "symbols": ["Pt", "S", "S", "Pt", "S", "S", "Pt", "S", "S", "Pt", "S", "S", "Pt", "S", "S", "Pt", "S", "S", "Pt", "S", "S", "Pt", "S", "S", "Pt", "S", "S", "Pt", "S", "S", "Pt", "S", "S", "Pt", "S", "S", "Pt", "S", "S", "Si", "Si", "Si", "Si", "Si", "Si", "Si", "Si", "Si", "Si", "Si", "Si", "Co", "Co", "Co", "Co", "Co", "Co", "Co", "Co", "Co", "Co", "Co", "Co", "Si", "Si", "Si", "Si", "Si", "Si", "Si", "Si", "Si", "Si", "Si", "Si", "Si", "Si", "Si", "Si", "Si", "Si", "Si", "Si", "Si", "Si", "Si", "Si", "Co", "Co", "Co", "Co", "Co", "Co", "Co", "Co", "Co", "Co", "Co", "Co", "Si", "Si", "Si", "Si", "Si", "Si", "Si", "Si", "Si", "Si", "Si", "Si", "Si", "Si", "Si", "Si", "Si", "Si", "Si", "Si", "Si", "Si", "Si", "Si", "Co", "Co", "Co", "Co", "Co", "Co", "Co", "Co", "Co", "Co", "Co", "Co", "Si", "Si", "Si", "Si", "Si", "Si", "Si", "Si", "Si", "Si", "Si", "Si"], "positions_A": [[-14.879, -0.518, 18.852], [-14.878, 1.537, 20.074], [-13.127, 0.473, 17.572], [-16.629, 2.561, 18.815], [-16.651, 4.6, 20.055], [-14.876, 3.564, 17.551], [-18.414, 5.61, 18.807], [-18.41, 7.626, 20.08], [-16.66, 6.61, 17.556], [-13.132, 2.545, 18.803], [-13.137, 4.575, 20.057], [-11.382, 3.581, 17.561], [-14.885, 5.601, 18.799], [-14.865, 7.631, 20.054], [-13.122, 6.628, 17.553], [-16.648, 8.63, 18.82], [-16.618, 10.661, 20.08], [-14.882, 9.646, 17.552], [-11.378, 5.615, 18.823], [-11.366, 7.649, 20.076], [-9.603, 6.645, 17.607], [-13.112, 8.651, 18.799], [-13.106, 10.683, 20.068], [-11.319, 9.692, 17.566], [-14.895, 11.678, 18.816], [-14.902, 13.723, 20.072], [-13.131, 12.723, 17.59], [-7.856, 5.606, 18.858], [-7.838, 7.64, 20.111], [-6.096, 6.598, 17.607], [-9.584, 8.669, 18.849], [-9.595, 10.727, 20.076], [-7.81, 9.663, 17.6], [-11.338, 11.712, 18.812], [-11.372, 13.752, 20.072], [-9.588, 12.737, 17.554], [-13.146, 14.776, 18.821], [-13.159, 16.778, 20.085], [-11.401, 15.797, 17.58], [0.068, -0.046, 14.721], [-1.759, 6.209, 14.742], [-2.644, 2.544, 14.668], [-3.571, -0.993, 14.676], [-4.405, -4.579, 14.64], [-4.32, 8.689, 14.714], [-5.238, 5.112, 14.673], [-6.243, 1.483, 14.726], [-7.12, -1.999, 14.718], [-7.922, -5.643, 14.677], [-8.812, 3.974, 14.7], [-9.66, 0.516, 15.321], [-4.184, 1.038, 13.966], [-5.81, 7.177, 13.973], [-6.704, 3.576, 13.97], [-7.868, 0.043, 14.019], [-8.531, -3.609, 13.973], [-5.068, -2.523, 13.971], [-5.854, -6.183, 13.971], [-10.203, 2.296, 14.022], [-10.976, -0.811, 14.028], [-3.165, 4.641, 13.969], [-9.375, -7.191, 13.967], [-1.51, -1.498, 13.971], [-2.102, 0.519, 13.11], [-3.736, 6.692, 13.158], [-4.659, 3.091, 13.111], [-5.678, -0.483, 13.154], [-6.47, -4.114, 13.125], [-2.974, -3.024, 13.12], [-7.296, 5.611, 13.122], [-8.161, 2.079, 13.073], [-9.086, -1.601, 13.07], [-1.159, 4.019, 13.104], [-7.314, -7.732, 13.154], [-11.821, 1.045, 13.067], [-10.276, 2.543, 11.663], [-8.515, -3.56, 11.663], [-9.395, -7.12, 11.663], [-4.991, 10.679, 11.663], [-5.872, 7.12, 11.663], [-11.157, -1.017, 11.663], [-3.23, 4.577, 11.663], [-4.11, 1.017, 11.663], [-4.991, -2.543, 11.663], [-5.872, -6.102, 11.663], [-6.753, 3.56, 11.663], [-7.634, 0.0, 11.663], [-2.055, 0.508, 10.802], [-3.817, 6.611, 10.802], [-4.698, 3.051, 10.802], [-5.578, -0.508, 10.802], [-6.459, -4.068, 10.802], [-2.936, -3.051, 10.802], [-7.34, 5.594, 10.802], [-8.221, 2.034, 10.802], [-9.102, -1.526, 10.802], [-1.174, 4.068, 10.802], [-7.34, -7.628, 10.802], [-11.744, 1.017, 10.802], [0.0, 0.0, 9.93], [-1.762, 6.102, 9.93], [-2.642, 2.543, 9.93], [-3.523, -1.017, 9.93], [-4.404, -4.577, 9.93], [-4.404, 8.645, 9.93], [-5.285, 5.085, 9.93], [-6.166, 1.526, 9.93], [-7.047, -2.034, 9.93], [-7.927, -5.594, 9.93], [-8.808, 4.068, 9.93], [-9.689, 0.508, 9.93], [-8.221, 2.034, 8.482], [-6.459, -4.068, 8.482], [-10.863, 4.577, 8.482], [-2.936, 10.171, 8.482], [-3.817, 6.611, 8.482], [-9.102, -1.526, 8.482], [-1.174, 4.068, 8.482], [-2.055, 0.508, 8.482], [-2.936, -3.051, 8.482], [-7.34, 5.594, 8.482], [-4.698, 3.051, 8.482], [-5.578, -0.508, 8.482], [0.0, 0.0, 7.623], [-1.762, 6.102, 7.623], [-2.642, 2.543, 7.623], [-3.523, -1.017, 7.623], [-4.404, -4.577, 7.623], [-4.404, 8.645, 7.623], [-5.285, 5.085, 7.623], [-6.166, 1.526, 7.623], [-7.047, -2.034, 7.623], [-7.927, -5.594, 7.623], [-8.808, 4.068, 7.623], [-9.689, 0.508, 7.623], [-10.276, 2.543, 6.89], [-8.515, -3.56, 6.89], [-9.395, -7.12, 6.89], [-4.991, 10.679, 6.89], [-5.872, 7.12, 6.89], [-11.157, -1.017, 6.89], [-3.23, 4.577, 6.89], [-4.11, 1.017, 6.89], [-4.991, -2.543, 6.89], [-5.872, -6.102, 6.89], [-6.753, 3.56, 6.89], [-7.634, 0.0, 6.89]]}}, {"contact_thickness": "12 planes", "contact_strains": [-0.0227, -0.0227], "area_A2": 139.76, "weight": 0.5, "values": {"electron_barrier_eV": 1.029, "hole_barrier_eV": 1.621, "work_function_of_slab_underside_eV": 5.22, "vacuum_level_change_on_adding_sheet_eV": 0.044, "rigid_work_of_separation_J_per_m2": 0.496, "spacing_between_outer_planes_A": 2.456}, "largest_force_eV_per_A": 0.011, "structure_from_learned_potential": {"cell_A": [[-3.523, 12.205, 0.0], [-8.808, -9.154, 0.0], [0.0, 0.0, 30.225]], "symbols": ["Pt", "S", "S", "Pt", "S", "S", "Pt", "S", "S", "Pt", "S", "S", "Pt", "S", "S", "Pt", "S", "S", "Pt", "S", "S", "Pt", "S", "S", "Pt", "S", "S", "Pt", "S", "S", "Pt", "S", "S", "Pt", "S", "S", "Pt", "S", "S", "Si", "Si", "Si", "Si", "Si", "Si", "Si", "Si", "Si", "Si", "Si", "Si", "Co", "Co", "Co", "Co", "Co", "Co", "Co", "Co", "Co", "Co", "Co", "Co", "Si", "Si", "Si", "Si", "Si", "Si", "Si", "Si", "Si", "Si", "Si", "Si", "Si", "Si", "Si", "Si", "Si", "Si", "Si", "Si", "Si", "Si", "Si", "Si", "Co", "Co", "Co", "Co", "Co", "Co", "Co", "Co", "Co", "Co", "Co", "Co", "Si", "Si", "Si", "Si", "Si", "Si", "Si", "Si", "Si", "Si", "Si", "Si", "Si", "Si", "Si", "Si", "Si", "Si", "Si", "Si", "Si", "Si", "Si", "Si", "Co", "Co", "Co", "Co", "Co", "Co", "Co", "Co", "Co", "Co", "Co", "Co", "Si", "Si", "Si", "Si", "Si", "Si", "Si", "Si", "Si", "Si", "Si", "Si", "Si", "Si", "Si", "Si", "Si", "Si", "Si", "Si", "Si", "Si", "Si", "Si", "Co", "Co", "Co", "Co", "Co", "Co", "Co", "Co", "Co", "Co", "Co", "Co", "Si", "Si", "Si", "Si", "Si", "Si", "Si", "Si", "Si", "Si", "Si", "Si"], "positions_A": [[-14.861, -0.511, 21.96], [-14.865, 1.54, 23.199], [-13.115, 0.477, 20.688], [-16.622, 2.562, 21.934], [-16.642, 4.602, 23.185], [-14.864, 3.563, 20.686], [-18.401, 5.607, 21.923], [-18.391, 7.629, 23.203], [-16.648, 6.609, 20.691], [-13.114, 2.544, 21.916], [-13.121, 4.569, 23.183], [-11.377, 3.581, 20.678], [-14.872, 5.6, 21.925], [-14.846, 7.637, 23.18], [-13.11, 6.629, 20.685], [-16.628, 8.636, 21.934], [-16.593, 10.675, 23.189], [-14.864, 9.639, 20.667], [-11.362, 5.607, 21.936], [-11.355, 7.646, 23.195], [-9.59, 6.644, 20.728], [-13.099, 8.653, 21.909], [-13.093, 10.701, 23.157], [-11.304, 9.688, 20.681], [-14.866, 11.688, 21.886], [-14.872, 13.713, 23.161], [-13.115, 12.724, 20.639], [-7.837, 5.602, 21.963], [-7.824, 7.641, 23.226], [-6.076, 6.6, 20.731], [-9.577, 8.666, 21.955], [-9.597, 10.728, 23.188], [-7.796, 9.667, 20.729], [-11.338, 11.717, 21.887], [-11.374, 13.744, 23.164], [-9.569, 12.744, 20.675], [-13.128, 14.759, 21.894], [-13.139, 16.766, 23.193], [-11.382, 15.799, 20.696], [0.013, -0.006, 17.744], [-1.77, 6.114, 17.757], [-2.641, 2.54, 17.715], [-3.532, -1.01, 17.713], [-4.409, -4.577, 17.701], [-4.386, 8.668, 17.752], [-5.272, 5.082, 17.71], [-6.17, 1.507, 17.75], [-7.078, -2.038, 17.766], [-7.935, -5.606, 17.711], [-8.796, 4.038, 17.745], [-9.685, 0.503, 17.834], [-4.119, 1.021, 17.067], [-5.861, 7.135, 17.071], [-6.732, 3.55, 17.068], [-7.648, -0.01, 17.076], [-8.53, -3.578, 17.069], [-5.019, -2.543, 17.072], [-5.866, -6.129, 17.07], [-10.264, 2.522, 17.075], [-11.152, -1.001, 17.075], [-3.215, 4.58, 17.066], [-9.396, -7.139, 17.067], [-1.478, -1.512, 17.068], [-2.063, 0.51, 16.232], [-3.804, 6.619, 16.248], [-4.686, 3.051, 16.234], [-5.591, -0.507, 16.242], [-6.47, -4.08, 16.246], [-2.943, -3.042, 16.245], [-7.329, 5.587, 16.246], [-8.214, 2.024, 16.245], [-9.107, -1.532, 16.246], [-1.175, 4.054, 16.233], [-7.339, -7.649, 16.242], [-11.745, 1.02, 16.244], [-10.276, 2.543, 14.77], [-8.515, -3.56, 14.77], [-9.395, -7.12, 14.77], [-4.991, 10.679, 14.77], [-5.872, 7.12, 14.77], [-11.157, -1.017, 14.77], [-3.23, 4.577, 14.77], [-4.11, 1.017, 14.77], [-4.991, -2.543, 14.77], [-5.872, -6.102, 14.77], [-6.753, 3.56, 14.77], [-7.634, 0.0, 14.77], [-2.055, 0.508, 13.941], [-3.817, 6.611, 13.941], [-4.698, 3.051, 13.941], [-5.578, -0.508, 13.941], [-6.459, -4.068, 13.941], [-2.936, -3.051, 13.941], [-7.34, 5.594, 13.941], [-8.221, 2.034, 13.941], [-9.102, -1.526, 13.941], [-1.174, 4.068, 13.941], [-7.34, -7.628, 13.941], [-11.744, 1.017, 13.941], [0.0, 0.0, 13.116], [-1.762, 6.102, 13.116], [-2.642, 2.543, 13.116], [-3.523, -1.017, 13.116], [-4.404, -4.577, 13.116], [-4.404, 8.645, 13.116], [-5.285, 5.085, 13.116], [-6.166, 1.526, 13.116], [-7.047, -2.034, 13.116], [-7.927, -5.594, 13.116], [-8.808, 4.068, 13.116], [-9.689, 0.508, 13.116], [-8.221, 2.034, 11.637], [-6.459, -4.068, 11.637], [-10.863, 4.577, 11.637], [-2.936, 10.171, 11.637], [-3.817, 6.611, 11.637], [-9.102, -1.526, 11.637], [-1.174, 4.068, 11.637], [-2.055, 0.508, 11.637], [-2.936, -3.051, 11.637], [-7.34, 5.594, 11.637], [-4.698, 3.051, 11.637], [-5.578, -0.508, 11.637], [0.0, 0.0, 10.809], [-1.762, 6.102, 10.809], [-2.642, 2.543, 10.809], [-3.523, -1.017, 10.809], [-4.404, -4.577, 10.809], [-4.404, 8.645, 10.809], [-5.285, 5.085, 10.809], [-6.166, 1.526, 10.809], [-7.047, -2.034, 10.809], [-7.927, -5.594, 10.809], [-8.808, 4.068, 10.809], [-9.689, 0.508, 10.809], [-10.276, 2.543, 9.979], [-8.515, -3.56, 9.979], [-9.395, -7.12, 9.979], [-4.991, 10.679, 9.979], [-5.872, 7.12, 9.979], [-11.157, -1.017, 9.979], [-3.23, 4.577, 9.979], [-4.11, 1.017, 9.979], [-4.991, -2.543, 9.979], [-5.872, -6.102, 9.979], [-6.753, 3.56, 9.979], [-7.634, 0.0, 9.979], [-6.166, 1.526, 8.502], [-7.927, 7.628, 8.502], [-8.808, 4.068, 8.502], [-9.689, 0.508, 8.502], [-10.57, -3.051, 8.502], [-7.047, -2.034, 8.502], [-7.927, -5.594, 8.502], [-8.808, -9.154, 8.502], [-4.404, 8.645, 8.502], [-5.285, 5.085, 8.502], [-2.642, 2.543, 8.502], [-3.523, -1.017, 8.502], [-10.276, 2.543, 7.66], [-8.515, -3.56, 7.66], [-9.395, -7.12, 7.66], [-4.991, 10.679, 7.66], [-5.872, 7.12, 7.66], [-11.157, -1.017, 7.66], [-3.23, 4.577, 7.66], [-4.11, 1.017, 7.66], [-4.991, -2.543, 7.66], [-5.872, -6.102, 7.66], [-6.753, 3.56, 7.66], [-7.634, 0.0, 7.66], [-8.221, 2.034, 7.0], [-6.459, -4.068, 7.0], [-10.863, 4.577, 7.0], [-2.936, 10.171, 7.0], [-3.817, 6.611, 7.0], [-9.102, -1.526, 7.0], [-1.174, 4.068, 7.0], [-2.055, 0.508, 7.0], [-2.936, -3.051, 7.0], [-7.34, 5.594, 7.0], [-4.698, 3.051, 7.0], [-5.578, -0.508, 7.0]]}, "structure_after_dft": {"cell_A": [[-3.523, 12.205, 0.0], [-8.808, -9.154, 0.0], [0.0, 0.0, 30.225]], "symbols": ["Pt", "S", "S", "Pt", "S", "S", "Pt", "S", "S", "Pt", "S", "S", "Pt", "S", "S", "Pt", "S", "S", "Pt", "S", "S", "Pt", "S", "S", "Pt", "S", "S", "Pt", "S", "S", "Pt", "S", "S", "Pt", "S", "S", "Pt", "S", "S", "Si", "Si", "Si", "Si", "Si", "Si", "Si", "Si", "Si", "Si", "Si", "Si", "Co", "Co", "Co", "Co", "Co", "Co", "Co", "Co", "Co", "Co", "Co", "Co", "Si", "Si", "Si", "Si", "Si", "Si", "Si", "Si", "Si", "Si", "Si", "Si", "Si", "Si", "Si", "Si", "Si", "Si", "Si", "Si", "Si", "Si", "Si", "Si", "Co", "Co", "Co", "Co", "Co", "Co", "Co", "Co", "Co", "Co", "Co", "Co", "Si", "Si", "Si", "Si", "Si", "Si", "Si", "Si", "Si", "Si", "Si", "Si", "Si", "Si", "Si", "Si", "Si", "Si", "Si", "Si", "Si", "Si", "Si", "Si", "Co", "Co", "Co", "Co", "Co", "Co", "Co", "Co", "Co", "Co", "Co", "Co", "Si", "Si", "Si", "Si", "Si", "Si", "Si", "Si", "Si", "Si", "Si", "Si", "Si", "Si", "Si", "Si", "Si", "Si", "Si", "Si", "Si", "Si", "Si", "Si", "Co", "Co", "Co", "Co", "Co", "Co", "Co", "Co", "Co", "Co", "Co", "Co", "Si", "Si", "Si", "Si", "Si", "Si", "Si", "Si", "Si", "Si", "Si", "Si"], "positions_A": [[-14.857, -0.529, 21.621], [-14.874, 1.52, 22.861], [-13.102, 0.42, 20.322], [-16.609, 2.59, 21.605], [-16.665, 4.624, 22.86], [-14.858, 3.582, 20.356], [-18.417, 5.639, 21.593], [-18.422, 7.654, 22.854], [-16.648, 6.605, 20.354], [-13.135, 2.539, 21.597], [-13.124, 4.562, 22.863], [-11.428, 3.571, 20.326], [-14.875, 5.609, 21.619], [-14.833, 7.652, 22.86], [-13.118, 6.644, 20.356], [-16.627, 8.618, 21.601], [-16.593, 10.646, 22.857], [-14.82, 9.616, 20.318], [-11.386, 5.626, 21.609], [-11.325, 7.668, 22.862], [-9.617, 6.667, 20.375], [-13.078, 8.657, 21.594], [-13.066, 10.707, 22.844], [-11.264, 9.747, 20.321], [-14.859, 11.668, 21.579], [-14.898, 13.695, 22.846], [-13.127, 12.73, 20.323], [-7.87, 5.618, 21.615], [-7.824, 7.645, 22.876], [-6.073, 6.582, 20.369], [-9.556, 8.699, 21.621], [-9.578, 10.764, 22.857], [-7.777, 9.697, 20.374], [-11.329, 11.755, 21.576], [-11.394, 13.783, 22.843], [-9.578, 12.801, 20.318], [-13.17, 14.771, 21.583], [-13.17, 16.784, 22.858], [-11.464, 15.82, 20.319], [0.068, 0.012, 17.912], [-1.807, 6.171, 17.949], [-2.641, 2.542, 17.815], [-3.524, -0.996, 17.816], [-4.408, -4.57, 17.76], [-4.369, 8.723, 17.938], [-5.258, 5.068, 17.811], [-6.183, 1.449, 17.934], [-7.124, -2.054, 17.955], [-7.96, -5.6, 17.819], [-8.75, 4.01, 17.93], [-9.676, 0.506, 17.982], [-4.136, 1.036, 17.136], [-5.84, 7.161, 17.174], [-6.696, 3.523, 17.146], [-7.663, -0.032, 17.132], [-8.572, -3.579, 17.148], [-5.052, -2.532, 17.16], [-5.861, -6.152, 17.172], [-10.228, 2.518, 17.134], [-11.156, -0.963, 17.131], [-3.186, 4.604, 17.139], [-9.395, -7.157, 17.134], [-1.468, -1.473, 17.145], [-2.078, 0.525, 16.32], [-3.79, 6.634, 16.351], [-4.658, 3.066, 16.321], [-5.6, -0.492, 16.343], [-6.496, -4.088, 16.36], [-2.943, -3.015, 16.358], [-7.31, 5.576, 16.363], [-8.187, 2.022, 16.352], [-9.12, -1.543, 16.349], [-1.173, 4.035, 16.319], [-7.337, -7.661, 16.345], [-11.753, 1.048, 16.348], [-10.276, 2.543, 14.85], [-8.515, -3.56, 14.85], [-9.395, -7.12, 14.85], [-4.991, 10.679, 14.85], [-5.872, 7.12, 14.85], [-11.157, -1.017, 14.85], [-3.23, 4.577, 14.85], [-4.11, 1.017, 14.85], [-4.991, -2.543, 14.85], [-5.872, -6.102, 14.85], [-6.753, 3.56, 14.85], [-7.634, 0.0, 14.85], [-2.055, 0.508, 14.041], [-3.817, 6.611, 14.041], [-4.698, 3.051, 14.041], [-5.578, -0.508, 14.041], [-6.459, -4.068, 14.041], [-2.936, -3.051, 14.041], [-7.34, 5.594, 14.041], [-8.221, 2.034, 14.041], [-9.102, -1.526, 14.041], [-1.174, 4.068, 14.041], [-7.34, -7.628, 14.041], [-11.744, 1.017, 14.041], [0.0, 0.0, 13.222], [-1.762, 6.102, 13.222], [-2.642, 2.543, 13.222], [-3.523, -1.017, 13.222], [-4.404, -4.577, 13.222], [-4.404, 8.645, 13.222], [-5.285, 5.085, 13.222], [-6.166, 1.526, 13.222], [-7.047, -2.034, 13.222], [-7.927, -5.594, 13.222], [-8.808, 4.068, 13.222], [-9.689, 0.508, 13.222], [-8.221, 2.034, 11.732], [-6.459, -4.068, 11.732], [-10.863, 4.577, 11.732], [-2.936, 10.171, 11.732], [-3.817, 6.611, 11.732], [-9.102, -1.526, 11.732], [-1.174, 4.068, 11.732], [-2.055, 0.508, 11.732], [-2.936, -3.051, 11.732], [-7.34, 5.594, 11.732], [-4.698, 3.051, 11.732], [-5.578, -0.508, 11.732], [0.0, 0.0, 10.92], [-1.762, 6.102, 10.92], [-2.642, 2.543, 10.92], [-3.523, -1.017, 10.92], [-4.404, -4.577, 10.92], [-4.404, 8.645, 10.92], [-5.285, 5.085, 10.92], [-6.166, 1.526, 10.92], [-7.047, -2.034, 10.92], [-7.927, -5.594, 10.92], [-8.808, 4.068, 10.92], [-9.689, 0.508, 10.92], [-10.276, 2.543, 10.082], [-8.515, -3.56, 10.082], [-9.395, -7.12, 10.082], [-4.991, 10.679, 10.082], [-5.872, 7.12, 10.082], [-11.157, -1.017, 10.082], [-3.23, 4.577, 10.082], [-4.11, 1.017, 10.082], [-4.991, -2.543, 10.082], [-5.872, -6.102, 10.082], [-6.753, 3.56, 10.082], [-7.634, 0.0, 10.082], [-6.166, 1.526, 8.611], [-7.927, 7.628, 8.611], [-8.808, 4.068, 8.611], [-9.689, 0.508, 8.611], [-10.57, -3.051, 8.611], [-7.047, -2.034, 8.611], [-7.927, -5.594, 8.611], [-8.808, -9.154, 8.611], [-4.404, 8.645, 8.611], [-5.285, 5.085, 8.611], [-2.642, 2.543, 8.611], [-3.523, -1.017, 8.611], [-10.276, 2.543, 7.777], [-8.515, -3.56, 7.777], [-9.395, -7.12, 7.777], [-4.991, 10.679, 7.777], [-5.872, 7.12, 7.777], [-11.157, -1.017, 7.777], [-3.23, 4.577, 7.777], [-4.11, 1.017, 7.777], [-4.991, -2.543, 7.777], [-5.872, -6.102, 7.777], [-6.753, 3.56, 7.777], [-7.634, 0.0, 7.777], [-8.221, 2.034, 7.052], [-6.459, -4.068, 7.052], [-10.863, 4.577, 7.052], [-2.936, 10.171, 7.052], [-3.817, 6.611, 7.052], [-9.102, -1.526, 7.052], [-1.174, 4.068, 7.052], [-2.055, 0.508, 7.052], [-2.936, -3.051, 7.052], [-7.34, 5.594, 7.052], [-4.698, 3.051, 7.052], [-5.578, -0.508, 7.052]]}}], "notes_on_the_results": {"notes": ["in the first cell, the contact's top atoms have rearranged, by up to 0.57 Å over the learned potential's relaxation and DFT's, while the slab's underside was held flat, so the barriers and the step in the vacuum level include any change that this makes in the contact", "some of the sheet's atoms lie about a bond's length from the contact's, so mixed states may lie in its gap"]}, "run_times": ["starting structure from the learned potential PET-MAD, 2 runs (147 to 183 atoms): 67 to 81 s each on 16 vCPUs (AMD EPYC).", "r²SCAN+rVV10 relaxation in our DFT code, 2 runs (147 to 183 atoms): 2,210 to 3,803 s each on 60 vCPUs (AMD EPYC, Intel Xeon).", "r²SCAN+rVV10 single point in our DFT code, 2 runs (147 to 183 atoms): 213 to 397 s each on 60 vCPUs (Intel Xeon).", "r²SCAN+rVV10 single points on the whole and its two parts in our DFT code, 2 runs (147 to 183 atoms): 286 to 813 s each on 60 vCPUs (AMD EPYC, Intel Xeon)."]}